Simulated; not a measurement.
{"formula": "ScAgAuZn", "space_group": "F-43m", "property": "Bader charges", "method": {"name": "r²SCAN, with Bader's analysis of the density", "program": "our DFT code", "known_error": "In our tests on over 100 crystals, our DFT code's and VASP's mean charges of an element differed by 0.01 e in the median, and by about 0.3 e at most, in perchlorates, where our DFT code's match a calculation with all the electrons."}, "notes": ["A Bader charge is not an oxidation state: in a salt it's usually smaller, and in an alloy it also counts how the atoms share the space.", "Our own script averages the atoms' charges, and gives any maximum of the density on a bond between two like atoms of a non-metal or metalloid to those atoms.", "Electrons between the atoms, as in an electride, count as an atom's unless the density has a maximum there.", "The values leave out spin–orbit coupling."], "values": {"mean_charges_e": {"Sc": 1.63, "Ag": -0.57, "Au": -1.28, "Zn": 0.21}, "mean_basin_volumes_Å3": {"Sc": 10.6, "Ag": 20.0, "Au": 24.4, "Zn": 14.3}}, "structure": {"cell": {"a": 6.518}, "sites": [["Sc", "4a", 0, 0, 0], ["Ag", "4c", 0.25, 0.25, 0.25], ["Au", "4d", 0.75, 0.75, 0.75], ["Zn", "4b", 0.5, 0.5, 0.5]], "relaxed_in": "r²SCAN", "starting_structure": "a calculated one from the Open Quantum Materials Database"}, "ground_state": {"method": "r²SCAN", "program": "our DFT code", "energy_above_hull_meV_per_atom": 51, "magnetic_order": "none"}, "run_times": {"this_property": ["Our DFT code, r²SCAN single point with Bader charges (4 atoms, 15×15×15 k-mesh): 26 s on 4 vCPUs (Intel Xeon)."]}}